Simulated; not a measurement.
{"formula": "KNaIrBr6", "space_group": "P312", "property": "orbital make-up of the electronic states", "method": {"name": "r²SCAN+rVV10, with Löwdin's projections of the states", "program": "our DFT code", "known_error": "In our tests on 61 crystals, our DFT code and VASP agreed within 0.05 eV on a centre and 1 point on a share nine times in ten, but another choice of orbitals often changes a share by 10 to 60% of itself, and typically moves a centre by 0.1 eV, or by 0.3 for an early metal's d and 0.7 for a metal's p."}, "notes": ["Our DFT code projects the states on free atoms' orbitals, made orthogonal by Löwdin's method, and our own script averages over energy, so counts and shares are approximate.", "A shell's centre is the mean energy of the middle 80% of its filled states, over all its element's atoms, and its marks are the means around their 10% and 90% points. Its count includes its share of the bonds, so a formally empty shell has one too.", "Energies are from the Fermi level, and states are counted down to −12 eV, or −17 for K 3p and Br 4p. A shell may have gaps between its marks, so its centre is a mean and needn't be a level. Weight in a distant band can pull a mark far out, and the centre too.", "Densities of states are of both spins, and are converged to about 5%, except beside narrow peaks and in dips. Those at the Fermi level are averaged over about 0.1 eV, so beside a steep edge they take in its tail.", "The empty d shell of K isn't projected on, though those of Ca, Sr and Ba are. So the other atoms' figures take in part of that weight, and can read up to about a fifth higher than they would beside one of those three.", "The rest of the states lies in shells that aren't named, such as most elements' outer s, or in no orbital, as between the atoms. Most metals' empty p shells aren't projected on, so their neighbours' counts and shares take in part of that weight.", "These states are calculated without spin–orbit coupling, which would split Br 4p and Ir 5d.", "The remaining notes are on the crystal's structure and ground state.", "Without a U, r²SCAN+rVV10 can turn an insulating oxide or halide with moments into a metal.", "The magnetic orders were compared without spin–orbit coupling, which is strong on Ir, and can change which is lowest.", "r²SCAN+rVV10 can give a metal moments that are too large, or that the real one lacks, and can choose the wrong order."], "caution": "The crystal's structure or ground state is in some doubt; see the notes after the results.", "values": {"filled_shells": {"K 3p": {"electrons_per_atom": 6.0, "centre_eV": -12.58, "lower_mark_eV": -12.6, "upper_mark_eV": -12.5}, "Ir 5d": {"electrons_per_atom": 7.3, "centre_eV": -2.79, "lower_mark_eV": -4.5, "upper_mark_eV": -0.2}, "Br 4p": {"electrons_per_atom": 5.4, "centre_eV": -2.03, "lower_mark_eV": -4.3, "upper_mark_eV": -0.6}}, "states_at_the_fermi_level_per_eV_per_atom": 0.51, "mean_states_per_eV_per_atom_in_ranges_from_the_fermi_level": {"−1.5 to 0 eV": 1.28, "−0.3 to 0 eV": 0.84, "0 to 0.3 eV": 0.34, "0 to 1.5 eV": 0.075}, "shares_at_the_fermi_level_percent": {"Ir 5d": 50, "Br 4p": 49, "the rest": 1}, "states_at_the_fermi_level_per_eV_per_atom_of_its_element": {"Ir 5d": 2.28, "Br 4p": 0.37}}, "structure": {"cell": {"a": 7.13, "c": 6.494}, "sites": [["K", "1a", 0, 0, 0], ["Na", "1d", "1/3", "2/3", 0.5], ["Ir", "1f", "2/3", "1/3", 0.5], ["Br", "6l", 0.3894, 0.0445, 0.7214]], "relaxed_in": "r²SCAN+rVV10", "starting_structure": "a calculated one from the Alexandria database"}, "ground_state": {"method": "r²SCAN+rVV10", "program": "our DFT code", "energy_above_hull_meV_per_atom": 90, "magnetic_order": "ferromagnetic", "kind_of_order_is_decided_in_this_method": false}, "notes_on_the_results": {"notes": ["Within 1.5 eV of the Fermi level the density of states, per eV and atom and averaged over about 0.1 eV, is highest (2.29) at −0.85 eV. It stays above half of that from −1.03 to −0.68 eV. Within 1.5 eV of the Fermi level it is lowest (0.000) at +1.20 eV.", "The remaining notes are on the crystal's structure and ground state.", "The magnetic order is undecided, since the lowest states are too close to rank with confidence.", "The Ir ions lie on a symmetry axis and, by a rough count from the net moment, may have their d level partly filled. Uniform strains that split it led to no clearly lower state, but no run started from a Jahn–Teller distortion that alternates from ion to ion. So r²SCAN+rVV10 could have missed a gap that needs such a distortion, or an order of the orbitals or charges.", "Spin–orbit coupling takes the ground state's density of states at the Fermi level from 0.51 to 0.39 per eV per atom.", "Spin–orbit coupling takes the ground state's largest spin moment from 0.49 to 0.16 μB."]}, "run_times": {"this_property": ["Our DFT code, r²SCAN+rVV10 single point with density of states (9 atoms, 6×6×6 k-mesh, 1,210-point k-mesh for the density of states, spin-polarised): 42 s on 16 vCPUs (AMD EPYC)."]}}